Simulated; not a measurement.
{"formula": "Zn5Al", "space_group": "Cmmm", "property": "plasma frequency and Fermi velocity", "method": {"name": "r²SCAN", "program": "The DFT code and BoltzTraP2 26.3.1", "known_error": "In our tests on 28 metals, its plasma frequencies missed the measured ones by 13% in the median and were mostly too high, most of all in the magnets Fe and FeSn, at 1.7 and 2.6 times the measured."}, "notes": ["BoltzTraP2 interpolated the bands from 2508 irreducible k-points. The sums over the Fermi surface are at 300 K, without spin–orbit coupling. The plasma frequency is Drude's, unscreened. All electrons are taken to have one mean free path λ, which isn't calculated. Correlations that make electrons heavier are left out."], "structure": {"cell": {"a": 3.884, "b": 11.686, "c": 3.885}, "sites": [["Zn", "2a", 0, 0, 0], ["Zn", "4i", 0, 0.3325, 0], ["Zn", "4j", 0, 0.1675, 0.5], ["Al", "2c", 0.5, 0, 0.5]], "relaxed_in": "r²SCAN", "starting_structure": "a calculated one from the Alexandria database"}, "values": {"plasma_frequency_eV": 11.15, "rms_fermi_velocity_1e5_m_per_s": 15.7, "resistivity_times_mean_free_path_1e-16_ohm_m2": 6.4, "lowest_plasma_frequency_eV": 10.81, "highest_plasma_frequency_eV": 11.33, "resistivity_times_mean_free_path_along_best_axis_1e-16_ohm_m2": 6.17, "resistivity_times_mean_free_path_along_worst_axis_1e-16_ohm_m2": 6.89}, "ground_state": {"method": "r²SCAN", "program": "dft", "energy_above_hull_meV_per_atom": 37, "magnetic_order": "none"}, "notes_on_the_results": {"notes": ["The plasma frequency is 11.33 eV along c, 11.30 along a and 10.81 along b, with a root mean square of 11.15. On their own k-mesh, these sums have 0.28 states per eV and atom at the Fermi level.", "The resistivity times λ is 6.17 × 10⁻¹⁶ Ω m² along c, 6.20 along a and 6.89 along b, with a harmonic mean of 6.40."]}, "run_times": {"this_property": ["r²SCAN single point with band energies, 4 runs (6 atoms, 480 k-points): from 21 s (bands at 149 k-points) to 33 s (bands at 320 k-points) on 4 vCPUs (Intel Xeon), summing to 1.8 min.", "r²SCAN single point with band energies, 5 runs (6 atoms, 480 k-points): from 9 s (bands at 375 k-points) to 15 s (bands at 836 k-points) on 16 vCPUs (Intel Xeon), summing to 60 s.", "BoltzTraP2, band interpolation and Boltzmann transport, 4 runs (6 atoms, 6 bands): from 8 s (149 irreducible k-points) to 49 s (2,508 irreducible k-points) on 4 vCPUs (AMD EPYC), summing to 76 s.", "Together these used 28 vCPU-minutes."]}}